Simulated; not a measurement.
{"formula": "Ni4PtZn", "space_group": "Cmmm", "property": "relaxed structure and formation energy", "method": {"name": "r²SCAN", "program": "dft", "known_error": "On magnetic metals in our tests, it missed measured formation enthalpies by 0.08 eV per atom and volumes by 2% on average. Its competing phases and elements may have used any of our builds. Put on one zero, their energies agreed within 0.13 meV per atom in nine of ten, but about one magnetic run in fifty ended in another state."}, "notes": ["A learned potential took the relaxation's first steps, and DFT finished it. No distortion of lower symmetry was looked for, except any that an order of spins or orbitals brings, so the crystal may be unstable against one.", "The values with spin–orbit coupling rest on a further run, with no atom moved and the spins started along c. All the others leave it out.", "The hull is built from a list of measured and predicted phases of these elements, in the same method. Most of those were relaxed by a learned potential and then loosely by DFT, which in a few left the potential's cell as it was.", "In our tests the cohesive energies of 22 transition metals missed by 0.4 eV per atom on average, and a compound carries its elements' errors in proportion.", "The states at the Fermi level are averaged over about 0.1 eV.", "A label such as Ni1 counts that element's sites, in the structure's order.", "The formation energy is relative to ferromagnetic fcc Ni, fcc Pt and hcp Zn.", "Our list of phases has no other structure of this formula, so none was compared.", "r²SCAN can give a metal moments that are too large, or that the real one lacks, and can choose the wrong order."], "values": {"formation_energy_eV_per_atom": -0.147, "energy_above_hull_meV_per_atom": 64, "cohesive_energy_eV_per_atom": 4.44, "band_gap_eV": 0.0, "states_at_fermi_level_per_eV_per_atom": 0.93, "unenhanced_sommerfeld_coefficient_mJ_per_K2_per_mol_of_atoms": 2.19, "density_g_per_cm3": 11.61, "volume_Å3_per_atom": 11.81, "magnetic_order": "ferromagnetic", "kind_of_order_is_decided_in_this_method": true, "net_moment_μB_per_formula_unit": 2.76, "formation_energy_with_spin_orbit_eV_per_atom": -0.141, "band_gap_with_spin_orbit_eV": 0.0, "states_at_fermi_level_with_spin_orbit_per_eV_per_atom": 0.96, "dimensions_of_bonding": 3, "is_polar": false, "nearest_neighbours_Å": {"Ni–Ni": 2.44, "Pt–Zn": 2.55}, "neighbours": {"Ni1": "8 Ni (4 at 2.44 and 4 at 2.55 Å), 2 Zn at 2.62 Å and 2 Pt at 2.62 Å [cuboctahedron]", "Ni2": "8 Ni (2 at 2.44, 2 at 2.45 and 4 at 2.55 Å), 2 Pt at 2.62 Å and 2 Zn at 2.62 Å [cuboctahedron]", "Pt": "4 Zn at 2.55 Å and 8 Ni at 2.62 Å [cuboctahedron]", "Zn": "4 Pt at 2.55 Å and 8 Ni at 2.62 Å [cuboctahedron]"}, "shortest_distances_of_other_pairs_Å": {"Pt–Pt": 3.6, "Zn–Zn": 3.6}, "lowest_mixture_of_other_formulas": [{"formula": "Ni", "share_of_atoms": 0.667}, {"formula": "PtZn", "space_group": "P4/mmm", "share_of_atoms": 0.333, "formation_energy_eV_per_atom": -0.632, "structure_is_from": "the Materials Project"}], "energy_above_that_mixture_meV_per_atom": 64}, "structure": {"cell": {"a": 3.618, "b": 10.882, "c": 3.599}, "sites": [["Ni", "4i", 0, 0.3253, 0], ["Ni", "4j", 0, 0.1744, 0.5], ["Pt", "2a", 0, 0, 0], ["Zn", "2c", 0.5, 0, 0.5]], "relaxed_in": "r²SCAN", "before_relaxation": {"source": "a calculated one from the Alexandria database", "space_group": "Cmmm", "cell": {"a": 3.67, "b": 10.926, "c": 3.646}, "sites": [["Ni", "4i", 0, 0.3256, 0], ["Ni", "4j", 0, 0.1738, 0.5], ["Pt", "2a", 0, 0, 0], ["Zn", "2c", 0.5, 0, 0.5]]}}, "run_times": {"relaxation_and_ground_state": ["The learned potential PET-OMat, first guess at the structure, which DFT may not use (6 atoms): 9 s on 4 vCPUs (AMD EPYC).", "r²SCAN single point, 16 runs: from 12 s (6 atoms, 480 k-points, light settings) to 93 s (12 atoms, 240 k-points, spin-polarised, light settings) on 4 vCPUs (Intel Xeon), summing to 11 min.", "r²SCAN single point, 11 runs (12 atoms, spin-polarised): from 12 s (240 k-points, light settings) to 49 s (270 k-points, light settings) on 16 vCPUs, summing to 4.1 min.", "r²SCAN relaxation, 4 runs (spin-polarised): from 8 s (6 atoms, 540 k-points, 5 steps) to 85 s (12 atoms, 288 k-points, 6 steps) on 16 vCPUs, summing to 3.1 min.", "r²SCAN single point, 3 runs (spin-polarised, light settings): from 3.4 min to 7.1 min (both of those: 6 atoms, 480 k-points) on 4 vCPUs (Intel Xeon), summing to 15 min.", "r²SCAN single point, 2 runs (12 atoms, 240 k-points, spin-polarised, light settings): 21 to 79 s each on 16 vCPUs (Intel Xeon).", "r²SCAN single point with band energies (6 atoms, 1,344 k-points, bands at 485 k-points, spin-polarised): 23 s on 16 vCPUs (Intel Xeon).", "r²SCAN single point with density of states (6 atoms, 256 k-points, 2,048-point k-mesh for the density of states, spin-polarised): 12 s on 16 vCPUs (AMD EPYC).", "r²SCAN+SOC single point with density of states (6 atoms, 256 k-points, 2,048-point k-mesh for the density of states): 22 s on 16 vCPUs (AMD EPYC).", "Together these used 4.4 vCPU-hours."]}}